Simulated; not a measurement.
{"film": "amorphous In–Sn oxide (In:Sn = 5:1)", "defect": "one H in an oxygen vacancy", "series": "Single H atoms in oxygen vacancies in amorphous In–Sn oxide (In:Sn = 5:1), from site to site", "method": "Plane-wave PAW DFT in our DFT code, at the one k-point (¼, ¼, ¼) and at the film's own fixed lattice. r²SCAN found the structures, with the middle of a smooth cutoff at 330 eV in the searches and then at 540 eV. HSE06, DD-PBE0 and HISS are single points at those structures, at 510 eV. DD-PBE0 has 1/ε∞ = 0.242 of exact exchange, by the film's calculated ε∞, and HISS is a double range-separated hybrid. An even number of electrons was relaxed without spin, and then tested for a lower magnetic state in r²SCAN, but in the hybrids only at saddles with a narrow gap. \"HSE06, relaxed\" is no single point, but has each structure converged again in HSE06. At each charge DFT relaxed starting structures about the site, and for a full shell that stayed there a learned potential proposed more. The lowest form at the site was taken, which needn't be the lowest in the cell. Where hops were searched, it then settled, step by step, into any lower minimum that it reaches with its electrons kept, either over less than 0.2 eV or, if that minimum is no hop away, by a way no higher than its lowest hop. Values are for the settled form unless they say otherwise. Only forms with the H on metal were searched, and a hydroxyl beside trapped electrons may lie lower, as one did by 1.1 eV in r²SCAN in a cell of amorphous SnO₂. Further electrons count as the defect's if a metal within 4.2 Å of the H has a good share of them, so their trap may be a new bond beside it. Some starts at −1 moved metals, an O or the H by 1 to 3 Å to make room for one, and how fast such a form arises is unknown. The learned potential followed up only the first round of those starts, and only where that gave a new or lower form. A formation energy has the Fermi level at the conduction edge, counts O from ½O₂ and H from ½H₂ at rest, and has Kumagai and Oba's correction for a charge's images. A level (q/q′) is the Fermi level at which those charges tie. Levels are counted from the same method's conduction edge in the perfect cell, with its atoms at rest, so a negative one is in the gap and a positive one in the band. That edge is at Γ, from a 2×2×2 mesh. Electrons that spread over more than a quarter of the atoms are the band's, and give no value. Atoms' shares and charges, lengths and harmonic wavenumbers are r²SCAN's. A free energy adds the ideal gas and three modes for each atom that comes or goes, and no other change in the film's vibrations or edges. To see whether the glass itself had relaxed, each full shell's form was undone, with any missing O put back in the best of up to 25 holes. A form one hop away wasn't, and may include such a gain. It's the end of one of the lowest few hops, and others may end lower. A metal counts as bonded to O and to H within 2.65 and 2.45 Å for In and 2.6 and 2.35 Å for Sn. A bond to O is broken or made if it passes that by 0.15 Å on both sides. Coordinates are in Å from the O, the vacant site, the H or the middle of two H.", "film's_making": "The film is modelled by 6 cubic and periodic cells of 155 atoms, with no surface and no hydrogen of their own. They're fully oxidised (In at +3, Sn at +4), so no cation dopes them, and they have no carriers. A learned potential cooled each from a melt, at 30 K/ps from 1,900 to 700 K, at no pressure. Its cations began mixed at random, and cells so small can't show whether they would separate. 3 more of this film's cells were dropped for beginning to crystallise. r²SCAN relaxed the cells to zero pressure, though a cube keeps a shear stress, mostly of 1 to 2 GPa, and aged them: it put a vacancy (neutral, and +2) or a proton at each O, or a hydride beside each metal atom, relaxed, undid that and relaxed again, and kept forms that were over 0.04 eV lower with no O–O or metal–metal bond. A wider search can still find lower ones. A sputtered or ALD film isn't made so, and its structure may differ.", "known_errors": "A random sample of defects was repeated, across some tens of amorphous oxides of In or Sn with various other cations. At the same structures, 34 r²SCAN levels differed in VASP by 0.03 eV, and 70 formation energies by 0.05 (root mean squares; 2 and 4% of the gap). From each method's conduction edge, 136 levels lay on average 0.53 eV higher in r²SCAN than in the RPA with G₀W₀'s edge, and 0.38 higher in HSE06 (20 and 14% of G₀W₀'s gap). DD-PBE0's and HISS's differed from the RPA's by 2 and 4% of it (root mean squares), though their gaps are 19 and 23% wider. None of those was a one-electron level, or that of a hydroxyl's own search. The following tests are of the same methods in amorphous In–Ga–Zn oxides, and not in this film. At 34 sites r²SCAN's search was repeated with twice the effort and another seed. Of their 60 forms, 49 kept their energy within 0.05 eV. Seven came out lower, by up to 0.4 eV (about 30% of r²SCAN's gap), and four higher, by up to 0.75. Forms in five compositions were relaxed again in cells eight times as large, in r²SCAN at the lower cutoff and with no new search. Some bare vacancies then gave their electrons to the band, and fell by 0.4 to 1.5 eV (30% of r²SCAN's gap or more), so the small cell can hold forms that a film wouldn't. They were all three neutral ones whose filled level lay within 0.3 eV of the conduction edge, three of 13 from there to 0.7, and seven of nine at +1 within 0.6, but none of 13 deeper forms. With electrons kept at the defect, 39 levels moved by 0.05 eV (root mean square; 4% of that gap), and 81 formation energies by 0.06, but 20 others, in which more than five atoms move over 0.5 Å, by 0.18 (15%). Those tests were made before starts that rearrange the film were added at −1. With about twice the starts, that form's energy then stayed within 0.05 eV at 11 of 16 sites, fell at two, by up to 0.7 eV (about half of r²SCAN's gap), and rose at three, by up to 0.5. In cells eight times as large, 20 forms with two electrons trapped beside one H were relaxed again too. Five of the nine whose filled level lay over r²SCAN's conduction edge or within 0.3 eV of it gave them to the band, but none of 11 deeper ones. With their electrons kept, their levels moved by 0.05 eV (root mean square; 3% of r²SCAN's gap).", "lab_check": "Nothing that this method gives for defects in this film has been checked against measurements. Against six measured amorphous oxides with Sn or Mg, HSE06's gaps were on average 31% too narrow, and HISS's and DD-PBE0's 12 and 15% off (root mean squares). What follows is of the same method in oxides of In, Ga and Zn alone. We found no measured thermodynamic level or formation energy of this defect in an amorphous film, so those and their trends with composition are unchecked. In crystalline ZnO, r²SCAN makes H on an O site a shallow donor, as is observed. Five of hydrogen's harmonic wavenumbers in crystalline ZnO and In₂O₃ were 5.3% from measured ones in r²SCAN (root mean square, with the stretches' anharmonicity taken out), which just misses our bar of 5%. This defect's two were 8% low and 5% high. HSE06's gap of amorphous InGaZnO₄ is 21% under measured ones, and DD-PBE0's and HISS's are 8 to 9% over.", "cell": {"atoms": "In50 Sn10 O95", "side_Å": 12.63, "film's_density_g/cm³": 6.92}, "site": "cell 1, site 144 (In3Sn), an O that was chosen at random, apart from its cell's others", "that_O_in_the_perfect_film": {"its_metals_(and_how_many_O_each_has)": "Sn at 2.08 Å (6 O), In at 2.09 Å (6 O), In at 2.12 Å (6 O), In at 2.55 Å (6 O)", "Bader_charge_e": -1.31, "electron's_potential_energy_over_the_mean_at_O_eV": 0.01, "atoms_within_3.5_Å_xyz": "O 0.00 0.00 0.00; Sn -1.79 -0.90 0.57; In 1.16 -1.16 -1.29; In -0.45 2.06 0.21; In 1.67 0.48 1.86; O -2.23 1.15 0.73; O 2.49 -0.97 0.49; O -0.59 -2.61 0.94; O -1.10 -0.70 2.53; O 0.06 1.87 2.37; O 1.85 2.28 0.71; O -2.49 -1.20 -1.32; O 0.31 2.56 -1.78; O 0.17 -0.43 -3.12; O 2.48 0.41 -1.98; O 0.04 -2.91 -1.84"}, "cell's_gap_eV": {"r²SCAN": 0.79, "HSE06": 1.71, "DD-PBE0": 2.32, "HISS": 2.64, "HSE06, relaxed": 1.78}, "calculated_static_permittivity_in_the_correction": 17.0, "charges": [{"charge": "+1", "starting_structures": "24", "hydrogen_is": "H on metal", "hydrogen": [{"nearest_O_Å": 2.488, "its_metals": "In at 1.93 Å (5 O), In at 2.12 Å (5 O), Sn at 2.24 Å (5 O)", "Bader_charge_e": -0.51}], "from_the_chosen_site_Å": 0.3, "film's_change": {"furthest_move": "O by 0.84 Å", "move_over_0.5_Å": "2 O", "bonds_broken": "3 In–O", "bonds_made": "2 In–O"}, "atoms_within_3.5_Å_xyz": "H 0.00 0.00 0.00; In 1.19 -1.14 -1.01; In -0.26 2.05 0.50; Sn -1.84 -0.95 0.85; O -2.01 1.10 0.97; O 2.47 -0.88 0.76; O -0.45 -2.49 1.14; O 0.22 -0.45 -2.84; O -2.40 -1.23 -1.07; O -0.98 -0.65 2.72; O 0.35 2.55 -1.52; O 1.91 2.23 0.90; In 1.97 0.60 2.30; O 2.52 0.43 -1.74; O 0.25 1.89 2.68; O 0.11 -2.91 -1.59; Sn -0.25 1.43 -3.09", "H's_wavenumbers_cm⁻¹": [1329, 767, 693], "formation_energy_eV": {"r²SCAN": 2.64, "HSE06": 2.59, "DD-PBE0": 2.87, "HISS": 3.33, "HSE06, relaxed": 2.62}, "of_which_the_images'_correction_in_r²SCAN_eV": 0.07, "a_lower_form_one_hop_away": {"hop": "from H on metal to a hydroxyl", "barrier_in_r²SCAN_eV": 1.9, "formation_energy_eV": {"r²SCAN": 2.1, "HSE06": 2.08, "DD-PBE0": 2.37, "HISS": 3.18, "HSE06, relaxed": 2.1}}, "to_add_for_a_free_energy_eV": {"for its O, against 0.2 bar of O₂": {"100 °C": -0.39}, "for its H, against 0.05 bar of H₂": {"100 °C": 0.29}, "note": "Those two gases can't be in equilibrium together. In H₂, water sets a far lower potential for O, which wasn't calculated."}}, {"charge": "0", "starting_structures": "4, of which 4 gave electrons to the conduction band", "no_form": "r²SCAN found none here, and the hybrids weren't tried."}, {"charge": "−1", "starting_structures": "80, of which 63 gave electrons to the conduction band and 2 trapped their charge elsewhere in the film", "hydrogen_is": "H on metal", "hydrogen": [{"nearest_O_Å": 2.485, "its_metals": "In at 1.80 Å (4 O), In at 2.19 Å (5 O)", "Bader_charge_e": -0.5}], "trapped_electrons": {"of_the_highest_filled_level": "Sn with 4 O has 19% (and gains 0.88 e), In with 5 O has 11% (and gains 0.35 e)", "closest_of_those_metals": "Sn–In at 2.83 Å, against 3.49 in the perfect film"}, "from_the_chosen_site_Å": 1.14, "film's_change": {"furthest_move": "O by 0.93 Å", "move_over_0.5_Å": "3 O and 1 Sn", "bonds_broken": "3 In–O and 1 Sn–O", "bonds_made": "4 In–O"}, "atoms_within_3.5_Å_xyz": "H 0.00 0.00 0.00; In -1.25 1.28 0.17; In 1.09 -0.26 1.88; O 1.65 -1.81 0.44; O 1.67 1.62 0.94; In 0.32 -2.10 -1.37; O -0.44 1.69 -1.87; O -0.60 1.04 2.28; In 1.87 1.35 -1.14; O 1.65 -0.49 -2.02; Sn -2.06 -1.79 0.13; O -2.92 0.17 0.47; O -1.71 -1.54 2.19", "H's_wavenumbers_cm⁻¹": [1576, 904, 713], "trapped_electrons'_Kohn–Sham_level_eV": {"r²SCAN": -0.21, "HSE06": -0.81, "DD-PBE0": -1.41, "HISS": -1.47, "HSE06, relaxed": -0.93}, "formation_energy_eV": {"r²SCAN": 6.29, "HSE06": 5.81, "DD-PBE0": 5.54, "HISS": 5.8, "HSE06, relaxed": 5.74}, "of_which_the_images'_correction_in_r²SCAN_eV": 0.02, "to_add_for_a_free_energy_eV": {"for its O, against 0.2 bar of O₂": {"100 °C": -0.39}, "for its H, against 0.05 bar of H₂": {"100 °C": 0.31}, "note": "Those two gases can't be in equilibrium together. In H₂, water sets a far lower potential for O, which wasn't calculated."}}], "level_(+1/−1)_from_the_conduction_edge_eV": {"r²SCAN": 1.83, "HSE06": 1.61, "DD-PBE0": 1.34, "HISS": 1.23, "HSE06, relaxed": 1.56}, "that_level_with_the_lower_forms_one_hop_away_eV": {"r²SCAN": 2.1, "HSE06": 1.87, "DD-PBE0": 1.59, "HISS": 1.31, "HSE06, relaxed": 1.82}, "stable_charge_at_the_conduction_edge,_before_any_hop": {"r²SCAN": "+1", "HSE06": "+1", "DD-PBE0": "+1", "HISS": "+1", "HSE06, relaxed": "+1"}, "those_methods_agree_on_it": true, "formation_energy_of_this_site's_vacancy_with_no_H,_before_any_settling_elsewhere,_by_charge_eV": {"+2": {"r²SCAN": 1.83, "HSE06": 1.95, "DD-PBE0": 2.5, "HISS": 3.27}, "0": {"r²SCAN": 4.02, "HSE06": 3.95, "DD-PBE0": 3.96, "HISS": 4.65, "HSE06, relaxed": 3.9}}, "energy_of_filling_it_from_H₂,_for_each_H,_with_electrons_at_the_conduction_edge_eV": {"from charge 0 to +1": {"r²SCAN": -1.39, "HSE06": -1.36, "DD-PBE0": -1.09, "HISS": -1.32, "HSE06, relaxed": -1.27}, "from charge +2 to +1": {"r²SCAN": 0.81, "HSE06": 0.65, "DD-PBE0": 0.37, "HISS": 0.06}}, "notes": ["At charge −1, in r²SCAN, the highest filled level lies over the conduction edge or within 0.3 eV of it, so in a larger cell the band may take its electrons.", "At charge −1, a start whose charge was trapped further off, and so doesn't count as this defect's, lay 0.4 eV lower in the search."], "note_on_the_runs": "A run of rough relaxations has up to four, with the time of all and the steps of the longest.", "run_times": ["rough r²SCAN relaxations of a search, in our DFT code, 43 runs (155 atoms): 93 to 2,140 s each on 4 vCPUs (AMD EPYC, Intel Xeon).", "relaxations with a learned potential, and not DFT, 2 runs (155 atoms): 6 to 8 s each on one shared H100.", "r²SCAN relaxation and single point, in our DFT code, 4 runs (155 atoms): 174 to 437 s each on 8 vCPUs (AMD EPYC, Intel Xeon).", "single points in HSE06, DD-PBE0, HISS, with the search for lower states, in our DFT code, 2 runs (155 atoms): 40 to 49 s each on one H100.", "HSE06 relaxation and single point, in our DFT code, 2 runs (155 atoms): 20 s each on one H100.", "r²SCAN force constants by finite differences, in our DFT code, 3 runs (155 atoms): 352 to 434 s each on 8 vCPUs (Intel Xeon).", "single points in HSE06, DD-PBE0, HISS, with the search for lower states, in our DFT code (155 atoms): 597 s on 16 vCPUs (AMD EPYC).", "HSE06 relaxation and single point, in our DFT code (155 atoms): 848 s on 16 vCPUs (Intel Xeon).", "the molecule O₂ in each method, in our DFT code (2 atoms): 290 s on 8 vCPUs (AMD EPYC).", "the molecule H₂ in each method, in our DFT code (2 atoms): 97 s on 8 vCPUs (AMD EPYC).", "single points in r²SCAN, HSE06, DD-PBE0, HISS, with the search for lower states, in our DFT code (155 atoms): 1,878 s on 32 vCPUs (AMD EPYC).", "single points in HSE06, with the search for lower states, in our DFT code (155 atoms): 1,528 s on 32 vCPUs (Intel Xeon)."]}